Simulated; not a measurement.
{"formula": "ScZrFe", "space_group": "C2/m", "property": "Bader charges", "method": {"name": "r²SCAN, with Bader's analysis of the density", "program": "our DFT code", "known_error": "In our tests on over 100 crystals, our DFT code's and VASP's mean charges of an element differed by 0.01 e in the median, and by about 0.3 e at most, in perchlorates, where our DFT code's match a calculation with all the electrons."}, "notes": ["A Bader charge is not an oxidation state: in a salt it's usually smaller, and in an alloy it also counts how the atoms share the space.", "Our own script averages the atoms' charges, and gives any maximum of the density on a bond between two like atoms of a non-metal or metalloid to those atoms.", "Electrons between the atoms, as in an electride, count as an atom's unless the density has a maximum there.", "The remaining notes are on the crystal's structure and ground state.", "r²SCAN puts the magnetic metals Cr, Fe and Co too low in energy beside many of their compounds, so one that has been made can seem unstable, most of all where that element is among its competing phases.", "r²SCAN can give a metal moments that are too large, or that the real one lacks, and can choose the wrong order."], "values": {"mean_charges_e": {"Sc": 1.19, "Zr": 0.53, "Fe": -1.73}, "mean_basin_volumes_Å3": {"Sc": 14.2, "Zr": 21.9, "Fe": 23.2}}, "structure": {"cell": {"a": 11.26, "b": 3.381, "c": 7.627, "beta": 125.08}, "sites": [["Sc", "4i", 0.1631, 0, 0.0743], ["Zr", "4i", 0.4055, 0, 0.6217], ["Fe", "4i", 0.1109, 0, 0.6652]], "relaxed_in": "r²SCAN", "starting_structure": "a calculated one from the Alexandria database"}, "ground_state": {"method": "r²SCAN", "program": "our DFT code", "energy_above_hull_meV_per_atom": 134, "magnetic_order": "antiferromagnetic"}, "run_times": {"this_property": ["Our DFT code, r²SCAN single point with Bader charges (12 atoms, 450 k-points, spin-polarised): 2.6 min on 16 vCPUs (Intel Xeon)."]}}